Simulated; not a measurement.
{"formula": "Mg4RhPtSn2", "space_group": "P-6m2", "property": "orbital make-up of the electronic states", "method": {"name": "r²SCAN, with Löwdin's projections of the states", "program": "our DFT code", "known_error": "In our tests on 61 crystals, our DFT code and VASP agreed within 0.05 eV on a centre and 1 point on a share nine times in ten, but another choice of orbitals often changes a share by 10 to 60% of itself, and typically moves a centre by 0.1 eV, or by 0.3 for an early metal's d and 0.7 for a metal's p."}, "notes": ["Our DFT code projects the states on free atoms' orbitals, made orthogonal by Löwdin's method, and our own script averages over energy, so counts and shares are approximate.", "A shell's centre is the mean energy of the middle 80% of its filled states, over all its element's atoms, and its marks are the means around their 10% and 90% points. Its count includes its share of the bonds, so a formally empty shell has one too.", "Energies are from the Fermi level, and states are counted down to −12 eV, or −17 for Sn 5s and Sn 5p. A shell may have gaps between its marks, so its centre is a mean and needn't be a level. Weight in a distant band can pull a mark far out, and the centre too.", "Densities of states are of both spins, and are converged to about 5%, except beside narrow peaks and in dips. Those at the Fermi level are averaged over about 0.1 eV, so beside a steep edge they take in its tail.", "The rest of the states lies in shells that aren't named, such as most elements' outer s, or in no orbital, as between the atoms. Most metals' empty p shells aren't projected on, so their neighbours' counts and shares take in part of that weight.", "These states are calculated without spin–orbit coupling, which would split Pt 5d and Sn 5p."], "structure": {"cell": {"a": 4.563, "c": 8.58}, "sites": [["Mg", "2g", 0, 0, 0.3222], ["Mg", "2h", "1/3", "2/3", 0.1698], ["Rh", "1a", 0, 0, 0], ["Pt", "1d", "1/3", "2/3", 0.5], ["Sn", "1e", "2/3", "1/3", 0], ["Sn", "1f", "2/3", "1/3", 0.5]], "relaxed_in": "r²SCAN", "starting_structure": "a calculated one from the Open Quantum Materials Database"}, "values": {"filled_shells": {"Rh 4d": {"electrons_per_atom": 8.8, "centre_eV": -2.48, "lower_mark_eV": -4.0, "upper_mark_eV": -1.2}, "Pt 5d": {"electrons_per_atom": 9.3, "centre_eV": -3.97, "lower_mark_eV": -5.2, "upper_mark_eV": -2.4}, "Sn 5s": {"electrons_per_atom": 1.6, "centre_eV": -8.04, "lower_mark_eV": -9.6, "upper_mark_eV": -3.1}, "Sn 5p": {"electrons_per_atom": 3.5, "centre_eV": -3.26, "lower_mark_eV": -5.8, "upper_mark_eV": -0.7}}, "states_at_the_fermi_level_per_eV_per_atom": 0.16, "mean_states_per_eV_per_atom_in_ranges_from_the_fermi_level": {"−1.5 to 0 eV": 0.41, "−0.3 to 0 eV": 0.19, "0 to 0.3 eV": 0.17, "0 to 1.5 eV": 0.23}, "shares_at_the_fermi_level_percent": {"Sn 5p": 43, "Rh 4d": 19, "Pt 5d": 8, "Sn 5s": 4, "the rest": 27}, "states_at_the_fermi_level_per_eV_per_atom_of_its_element": {"Rh 4d": 0.25, "Pt 5d": 0.1, "Sn 5s": 0.027, "Sn 5p": 0.28}}, "ground_state": {"method": "r²SCAN", "program": "our DFT code", "energy_above_hull_meV_per_atom": 0, "magnetic_order": "none"}, "notes_on_the_results": {"notes": ["Within 1.5 eV of the Fermi level the density of states, per eV and atom and averaged over about 0.1 eV, is highest (0.58) at the lower end of that range. Within 1.5 eV of the Fermi level it is lowest (0.16) at the Fermi level."]}, "run_times": {"this_property": ["Our DFT code, r²SCAN single point with density of states (8 atoms, 324 k-points, 2,312-point k-mesh for the density of states): 61 s on 4 vCPUs (AMD EPYC)."]}}